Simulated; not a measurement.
{"formula": "Fe3Pd2Pt", "space_group": "Cmmm", "property": "magnetic ground state among collinear orders", "method": {"name": "r²SCAN", "program": "dft", "known_error": "On metals of V to Ni other than oxides and halides in our tests, it told rightly whether a magnet has a net moment or is an antiferromagnet in 82 of 96, made strong magnets' net moments 14% too large on average, and gave moments to 13 of 22 that have no magnetic order. Its competing phases and elements may have used any of our builds. Put on one zero, their energies agreed within 0.13 meV per atom in nine of ten, but about one magnetic run in fifty ended in another state."}, "notes": ["The moments are spins alone, and a site's is that within a sphere whose radius is about 0.4 of its atom's shortest bond.", "A label such as Fe1 counts that element's sites, in the structure's order.", "The values with spin–orbit coupling rest on a further run, with no atom moved and the spins started along c. All the others leave it out.", "Moments that are too large can reverse the polarisation's sign, as they do in iron.", "r²SCAN puts the magnetic metals Cr, Fe and Co too low in energy beside many of their compounds, so one that has been made can seem unstable, most of all where that element is among its competing phases.", "In our tests r²SCAN made most magnetic metals' net moments too large, a few by over half. A weak moment can be several times too large, and even a large one may not be real."], "caution": "Some of these results are doubtful; see the notes after them.", "values": {"magnetic_order": "ferromagnetic", "kind_of_order_is_decided_in_this_method": true, "net_moment_μB_per_formula_unit": 10.6, "magnetisation_T": 1.5, "site_moments_μB": {"Fe1": 3.26, "Fe2": 3.29, "Pd": 0.38, "Pt": 0.43}, "spin_polarisation_at_fermi_level_percent": -60, "with_spin_orbit": {"sizes_of_spin_moments_μB": {"Fe": 3.26, "Pd": 0.38, "Pt": 0.42}, "net_spin_moment_μB_per_formula_unit": 10.54}, "without_it_on_the_same_k_points": {"sizes_of_spin_moments_μB": {"Fe": 3.27, "Pd": 0.38, "Pt": 0.42}, "net_spin_moment_μB_per_formula_unit": 10.54}, "list_of_orders": [{"order": "parallel spins", "energy_meV_per_magnetic_atom": 0}, {"order": "spins opposed in none of the Fe1–Fe2 pairs at 2.71 Å, none of the Fe2–Fe2 pairs at 2.73 Å, all of the Fe1–Fe1 pairs at 3.72 Å and none of the Fe1–Fe2 pairs at 3.85 Å", "energy_meV_per_magnetic_atom": 72}, {"order": "spins opposed in half of the Fe1–Fe2 pairs at 2.71 Å, half of the Fe2–Fe2 pairs at 2.73 Å, none of the Fe1–Fe1 pairs at 3.72 Å and all of the Fe1–Fe2 pairs at 3.85 Å", "energy_meV_per_magnetic_atom": 106}, {"order": "spins opposed in all of the Fe1–Fe2 pairs at 2.71 Å, all of the Fe2–Fe2 pairs at 2.73 Å, all of the Fe1–Fe1 pairs at 3.72 Å and none of the Fe1–Fe2 pairs at 3.85 Å", "energy_meV_per_magnetic_atom": 142}]}, "structure": {"cell": {"a": 3.846, "b": 11.532, "c": 3.723}, "sites": [["Fe", "2a", 0, 0, 0], ["Fe", "4i", 0, 0.3342, 0], ["Pd", "4j", 0, 0.1678, 0.5], ["Pt", "2c", 0.5, 0, 0.5]], "relaxed_in": "r²SCAN", "starting_structure": "a calculated one from the Alexandria database"}, "ground_state": {"method": "r²SCAN", "program": "dft", "energy_above_hull_meV_per_atom": 9}, "notes_on_the_results": {"notes": ["By their coarse meshes of k-points, the list's energies can be several meV off.", "The polarisation is averaged over about 0.1 eV, and is negative since it favours the minority spin.", "This is the lowest state found from 16 collinear starts. The list's distances and energies, per Fe, are from rougher runs with fewer k-points, on the structure relaxed from parallel spins. With the two compared states relaxed and with the full k-points, the best other state lies 68 meV per Fe higher. The list leaves out further states, from +128 up."]}}